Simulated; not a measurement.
{"formula": "SrIrPdGa2", "space_group": "P4/nmm", "property": "Mössbauer parameters", "of": {"nucleus": "193Ir"}, "method": {"name": "r²SCAN", "program": "dft", "known_error": "These runs use's own PAW data, which differ from the ground state's."}, "notes": ["Spin–orbit coupling is left out, which can move the gradients at and beside Ir. In our tests it moved some heavy elements' by next to nothing, and Bi's in Bi₂Se₃ by over half."], "values": {"sites": {"Ir": {"isomer_shift_mm_per_s": 1.01, "quadrupole_splitting_mm_per_s": -1.55, "Vzz_1e21_V_per_m2": -10.1, "asymmetry": 0, "Vzz_axis": "along c (towards a neighbouring Ga)"}}}, "structure": {"origin_choice": 2, "cell": {"a": 4.375, "c": 10.136}, "sites": [["Sr", "2c", 0.25, 0.25, 0.2505], ["Ir", "2c", 0.25, 0.25, 0.6275], ["Pd", "2a", 0.75, 0.25, 0], ["Ga", "2b", 0.75, 0.25, 0.5], ["Ga", "2c", 0.25, 0.25, 0.8726]], "relaxed_in": "r²SCAN", "starting_structure": "a calculated one from the Open Quantum Materials Database"}, "ground_state": {"method": "r²SCAN", "program": "dft", "energy_above_hull_meV_per_atom": 19, "magnetic_order": "none"}, "notes_on_the_results": {"notes": ["The parameters are for atoms at rest. Velocities are for the γ ray of 73 keV. The splitting has the sign of eQVzz, for the ground level's tabulated quadrupole moment Q of +751 mb (Stone, IAEA, INDC(NDS)-0833, 2021).", "By Löwdin's projections in the DFT code, Ir's d orbitals hold 8.20 electrons, and dxy + dx²−y² − (dxz + dyz)/2 − dz² is +0.04, with z along the axis of Vzz. These counts move charge from anions to cations, so they compare only between sites with like neighbours, and to about 0.03 electron. A positive imbalance makes Vzz more positive, but uneven p orbitals, which aren't counted, often outweigh it.", "The isomer shift is against Ir metal, from the density at the nucleus by a straight line that is fitted to the measured shifts of 7 sites. So few sites make the known error itself unsure, and five of them are complex ions, which we calculated in salts of our own choice."]}, "run_times": {"this_property": ["r²SCAN single point with electric field gradients (10 atoms, 2,028 k-points): 1.9 min on 4 vCPUs (Intel Xeon).", "r²SCAN single point with electric field gradients on a coarser k-mesh as a check (10 atoms, 968 k-points): 38 s on 4 vCPUs (Intel Xeon).", "r²SCAN single point (10 atoms, 486 k-points): 16 s on 4 vCPUs (AMD EPYC).", "Together these used 11 vCPU-minutes."]}}